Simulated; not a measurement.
{"formula": "PtOF2", "space_group": "Pca2_1", "property": "point defect", "of": {"defect": "Ni on Pt's site"}, "method": {"name": "HSE06 supercell at one k-point, with the atoms held where r²SCAN+rVV10 left them after a search in PBEsol, and corrected for its size, with a higher spin's energy counted from its closed shell's by a second code", "program": "VASP 6.6.1, with our DFT code for the band gap and the permittivities, our DFT code for the energy of a higher spin against its closed shell, and pydefect 0.10.1 for the correction", "known_error": "Twelve levels of V to Ni in five semiconductors, none an oxide or halide, lay 0.2 eV too near the valence band on average and up to 0.75. None of those checks against measurement had a state whose energy was counted from its closed shell's by a second code, as one is here."}, "notes": ["Charges from 0 to −4 were calculated, in a supercell of 64 atoms whose images lie 9.8 Å apart. There, at one mean-value k-point, away from Γ, VASP relaxed 27 defect structures with PBEsol, and then, with r²SCAN+rVV10, the best at each charge that the defect held. A relaxation stops, often at its first step in the second functional, once it is predicted to gain under 4 meV more in the first or 8 meV in the second, and that gain is counted. One that runs out of steps may have up to 50 meV left. The size correction (after Kumagai and Oba) uses a static permittivity of 4.4 to 8.6 by axis.", "Only the nearest neighbours are listed, so longer bonds may be left out.", "In such a compound of Pt, HSE06's gap may be too wide as well as too narrow, and the levels' depths err with it.", "The remaining notes are on the crystal's structure and ground state.", "With spin–orbit coupling a gap in r²SCAN+rVV10 is usually too narrow, so it needn't be nearer the real one than the gap without."], "caution": "Some of these results are doubtful; see the notes after them.", "values": {"host_band_gap_eV": 2.42, "stable_charges": [0, -1, -2], "further_charges_may_be_stable": true, "transition_levels": [{"charges": "0/-1", "above_valence_band_eV": 0.71, "below_conduction_band_eV": 1.7}, {"charges": "-1/-2", "above_valence_band_eV": 2.14, "below_conduction_band_eV": 0.27}]}, "structure": {"cell": {"a": 4.895, "b": 7.478, "c": 4.938}, "sites": [["Pt", "4a", 0.007, 0.1625, 0], ["O", "4a", 0.1461, 0.0721, 0.3508], ["F", "4a", 0.1541, 0.3816, 0.1218], ["F", "4a", 0.1644, 0.7339, 0.1675]], "relaxed_in": "r²SCAN+rVV10", "starting_structure": "a calculated one from the Open Quantum Materials Database"}, "ground_state": {"method": "r²SCAN+rVV10", "program": "our DFT code", "energy_above_hull_meV_per_atom": 40, "magnetic_order": "none"}, "notes_on_the_results": {"notes": ["VASP then ran HSE06 on three of the defect's structures and on the perfect cell, with the atoms held. Those are the states that were stable in r²SCAN or might become so, with any other spin that lay lowest in PBEsol but that neither of the two could hold, and the hybrid hasn't tested any other charge. The valence-band top is the perfect cell's highest level, moved by r²SCAN's step from its k-point to the true top, and the gap of 2.4 eV is HSE06's by our DFT code. These values leave out spin–orbit coupling, which narrows the ground state's gap by 0.18 eV.", "As the Fermi level rises through the gap, the defect's charge goes from 0 to −1, then −2. (0/−1) lies 0.71 eV above the valence-band top and 1.70 eV below the conduction-band bottom. (−1/−2) lies 2.14 eV above the valence-band top and 0.27 eV below the conduction-band bottom. No positive state was found to be stable in the gap.", "Counting from the valence-band top, the study from r²SCAN+rVV10's energies, in the same gap, has (0/−1) at 1.08 eV; (−1/−2) at 2.21 eV.", "At a charge of −2, with two unpaired electrons and 83% of the atoms' spin on one Ni, it has 3 F at 1.80 to 2.01 Å and 3 O at 1.96 to 2.00 Å, where Pt had 3 F at 1.89 to 2.02 Å and 3 O at 1.97 to 2.04 Å. At a charge of −1, with one unpaired electron and 77% of the atoms' spin on one Ni, it has 3 F at 1.73 to 2.00 Å and 3 O at 1.93 to 1.99 Å, where Pt had 3 F at 1.89 to 2.02 Å and 3 O at 1.97 to 2.04 Å. At a charge of 0, with two unpaired electrons and 66% of the atoms' spin on one Ni and one O, it has 3 F at 1.74 to 2.00 Å and 3 O at 1.94 to 2.04 Å, where Pt had 3 F at 1.89 to 2.02 Å and 3 O at 1.97 to 2.04 Å.", "Where a closed shell's last filled and first empty orbitals lay close in energy and were at least partly localised, our DFT code relaxed it in r²SCAN+rVV10 both without spin and as a triplet. For the charge of 0, where they lay 0.32 eV apart, the triplet lies 0.85 eV higher than the closed shell once the spread carriers have moved with the band edges (0.20 eV lower before). So the spin at 0 is unsure in r²SCAN+rVV10. Our DFT code then ran HSE06 on both spins, each held at its own structure in r²SCAN+rVV10. The higher spin's energy is VASP's for the closed shell plus our DFT code's difference, and its atoms' spins are our DFT code's, by Hirshfeld's partition. In HSE06 the triplet at 0 is 0.53 eV lower than the closed shell, and takes its place. At the closed shell's structure instead, the triplet lies 0.12 eV lower than the closed shell. No state with opposed spins and no net moment was sought.", "At a charge of 0, HSE06 leaves a force of 1.2 eV/Å, net of any in the perfect cell, on an atom, so that state might gain up to some tenths of an eV by relaxing.", "Where Ni has a partly filled d or f shell, its levels are less sure, since its structures and spins come from semilocal functionals, and a hybrid too can misplace such a shell. No run was made at a positive charge, since the search stops where PBEsol shows no level of the defect's own for more holes, so such a state isn't ruled out. That near the conduction-band bottom, and at so high a charge, (−1/−2) may not lie in the gap at all, given the error of the correction for the cell's size.", "In r²SCAN another spin lay about as low at a charge of −1. The hybrid may not have been run with that spin, so such a charge may be more stable than it seems here.", "The remaining notes are on the crystal's structure and ground state.", "In our tests on compounds of Rh, Ir, Pd, Pt or Au with oxygen or a halogen, so narrow a gap in r²SCAN+rVV10 was typically 45 to 65% narrower than HSE06's, which may itself be too wide."]}, "run_times": {"this_property": ["Our DFT code, r²SCAN single point, 2 runs (16 atoms): 10 s (75 k-points) and 19 s (216 k-points) on 4 vCPUs (AMD EPYC).", "Our DFT code, r²SCAN single point with band energies (16 atoms, 75 k-points, bands at 95 k-points): 14 s on 16 vCPUs (AMD EPYC).", "Our DFT code, r²SCAN single point with band energies (16 atoms, 75 k-points, bands at 28 k-points): 15 s on 4 vCPUs (AMD EPYC).", "Our DFT code, HSE06 single point with band energies (16 atoms, 96 k-points, bands at 1 k-point): 93 s on 16 vCPUs (AMD EPYC).", "Our DFT code, r²SCAN single point with band energies (16 atoms, 96 k-points, bands at 4 k-points): 16 s on 4 vCPUs (AMD EPYC).", "Our DFT code, r²SCAN DFPT Γ-point phonons, permittivity and Born charges with their ground state (16 atoms, 150 k-points, further k-points of its own for the field's response): 90 s on 16 vCPUs (AMD EPYC).", "pydefect, finite-size charge corrections, 26 runs: 2 to 3 s each on 4 vCPUs, summing to 54 s.", "Our DFT code, r²SCAN+rVV10 relaxation of a supercell's atoms, to compare its spins, 2 runs (64 atoms, 1 k-point): 3.2 min (4 steps) and 4.0 min (spin-polarised, 6 steps) on 4 vCPUs (Intel Xeon).", "Our DFT code, HSE06 single point of a supercell, to compare its spins, 3 runs (64 atoms, 1 k-point): from 2.3 min to 17 min (spin-polarised) on 4 vCPUs (Intel Xeon), summing to 25 min.", "Its runs, timed or not, include those on the perfect crystal, and the semilocal search for the defect's structures."]}}